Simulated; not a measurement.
{"formula": "Ba3Bi2", "space_group": "R-3c", "property": "relaxed structure and formation energy", "method": {"name": "r²SCAN+rVV10", "program": "dft"}, "notes": ["A learned potential took the relaxation's first steps, and DFT finished it. No distortion of lower symmetry was looked for, except any that an order of spins or orbitals brings, so the crystal may be unstable against one.", "The values with spin–orbit coupling rest on a further run, with no atom moved. All the others leave it out.", "The hull is built from a list of measured and predicted phases of these elements, in the same method. Most of those were relaxed by a learned potential and then loosely by DFT, which in a few left the potential's cell as it was.", "Without spin–orbit coupling, which lowers free atoms of Tl, Pb, Bi and Po, the cohesive energy is too high.", "The formation energy is relative to bcc Ba and rhombohedral Bi.", "Its two gaps alone don't show whether spin–orbit coupling has inverted the bands.", "Without spin–orbit coupling, the gap in r²SCAN+rVV10 of a compound of Pb, Bi or Po can be far wider than the real one, as it is in PbTe and Bi₂Te₃.", "With spin–orbit coupling a gap in r²SCAN+rVV10 is usually too narrow, unless the bands are inverted, so it needn't be nearer the real one than the gap without."], "values": {"formation_energy_eV_per_atom": -1.069, "energy_above_hull_meV_per_atom": 108, "cohesive_energy_eV_per_atom": 3.42, "band_gap_eV": 0.9, "gap_is_direct": false, "least_direct_gap_eV": 1.01, "density_g_per_cm3": 5.18, "volume_Å3_per_atom": 53.23, "magnetic_order": "none", "formation_energy_with_spin_orbit_eV_per_atom": -1.06, "band_gap_with_spin_orbit_eV": 0.62, "least_direct_gap_with_spin_orbit_eV": 0.65, "dimensions_of_bonding": 3, "is_polar": false, "nearest_neighbours_Å": {"Ba–Bi": 3.48}, "neighbours": {"Ba": "4 Bi (2 at 3.48 and 2 at 3.58 Å)", "Bi": "6 Ba (3 at 3.48 and 3 at 3.58 Å) [octahedron, angles 78 to 105°]"}, "lowest_mixture_of_other_formulas": [{"formula": "Ba5Bi3", "space_group": "P6_3/mcm", "share_of_atoms": 0.533, "formation_energy_eV_per_atom": -1.155, "structure_is_from": "the Materials Project"}, {"formula": "Ba4Bi3", "space_group": "Pbam", "share_of_atoms": 0.467, "formation_energy_eV_per_atom": -1.189, "structure_is_by_analogy": true}], "energy_above_that_mixture_meV_per_atom": 102}, "structure": {"cell": {"a": 8.956, "c": 22.99}, "sites": [["Ba", "18e", 0.2909, 0, 0.25], ["Bi", "12c", 0, 0, 0.1431]], "relaxed_in": "r²SCAN+rVV10", "before_relaxation": {"source": "a calculated one from the Alexandria database", "space_group": "R-3c", "cell": {"a": 9.018, "c": 23.425}, "sites": [["Ba", "18e", 0.2906, 0, 0.25], ["Bi", "12c", 0, 0, 0.1438]]}}, "notes_on_the_results": {"notes": ["The crystal lies 108 meV per atom above another structure of this formula, one built by analogy with a form of Ba₃P₂, in space group I-42d. That structure has a formation energy of −1.177 eV per atom and 45.2 Å³ per atom, and is listed with 40 atoms in its primitive cell. On its own mesh of k-points, that structure's gap is 0.1 eV in r²SCAN+rVV10 (a full calculation, which looks between those k-points, may find it up to 1 eV narrower, or closed).", "The Ba₄Bi₃ in the mixture lies 22 meV per atom below a measured form, which is in space group I-43d (COD 4344123).", "No moments survive from a start with parallel spins.", "The band gap is indirect, from the zone-boundary point k = (0, 0.5, 1) to Γ. The least direct gap lies at Γ. Here k is in the reciprocal axes of the conventional cell."], "on_the_method": {"known_error": "On compounds with a large volume per atom in our tests, it missed measured formation enthalpies by 0.06 eV per atom and volumes by 1.7% on average. Its competing phases and elements may have used any of our builds. Put on one zero, their energies agreed within 0.13 meV per atom in nine of ten, but about one magnetic run in fifty ended in another state."}}, "run_times": {"relaxation_and_ground_state": ["The learned potential PET-MAD, first guess at the structure, which DFT may not use (10 atoms): 13 s on 4 vCPUs (AMD EPYC).", "r²SCAN+rVV10 single point, 2 runs (10 atoms): 10 s (3×3×3 k-mesh) and 22 s (25 k-points, spin-polarised) on 4 vCPUs (Intel Xeon).", "r²SCAN+rVV10 relaxation, 2 runs (10 atoms): 9 s (50 k-points, 5 steps) and 10 s (108 k-points, 2 steps) on 16 vCPUs (Intel Xeon).", "r²SCAN+rVV10 single point with band energies (10 atoms, 50 k-points, bands at 32 k-points): 9 s on 16 vCPUs (Intel Xeon).", "r²SCAN+rVV10 single point with band energies (10 atoms, 50 k-points, bands at 17 k-points): 24 s on 4 vCPUs (Intel Xeon).", "r²SCAN+rVV10+SOC single point with band energies, 2 runs (10 atoms, 3×3×3 k-mesh): 13 s (bands at 9 k-points) and 14 s (with a search for the band edges over many further k-points) on 16 vCPUs.", "Together these used 19 vCPU-minutes."]}}